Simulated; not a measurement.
{"formula": "FeSn2Te2F2", "space_group": "P-4m2", "property": "a calculation that gave no result", "of": {"calculation": "the phonons' Boltzmann equation", "settings": {"functional": "r2SCAN", "temperature": 300, "grain": 100}}, "method": {"name": "the phonons' Boltzmann equation, for the crystal as relaxed in r²SCAN", "program": "dft"}, "notes": ["The remaining notes are on the crystal's structure and ground state.", "The ground state leaves out spin–orbit coupling, which may narrow or close its gap.", "r²SCAN can choose the wrong magnetic order, or give one to a crystal that really has none."], "caution": "Some of these results are doubtful; see the notes after them.", "structure": {"cell": {"a": 4.154, "c": 9.241}, "sites": [["Fe", "1a", 0, 0, 0], ["Sn", "2g", 0, 0.5, 0.346], ["Te", "2g", 0, 0.5, 0.8274], ["F", "1c", 0.5, 0.5, 0.5], ["F", "1d", 0, 0, 0.5]], "relaxed_in": "r²SCAN", "starting_structure": "a calculated one from the Open Quantum Materials Database"}, "ground_state": {"method": "r²SCAN", "program": "dft", "energy_above_hull_meV_per_atom": 217, "magnetic_order": "antiferromagnetic"}, "notes_on_the_results": {"notes": ["The conductivity isn't settled, since the fitted force constants miss the harmonic forces by 6.6%, where the limit is 5%. That is a failure of the fit, which in a magnet or a metal can come of the electrons changing their state as the atoms move.", "The remaining notes are on the crystal's structure and ground state.", "Without a U, the gap in r²SCAN of a compound with moments on an open d shell can be several times too narrow."]}, "run_times": {"this_calculation": ["Drawing of randomly displaced supercells: 1 s on 4 vCPUs (AMD EPYC).", "r²SCAN single point, 76 runs (spin-polarised): from 91 s (42 atoms, 20 k-points) to 27 min (70 atoms, 48 k-points) on 16 vCPUs, summing to 8.4 h.", "phono3py, harmonic phonons, after a fit of force constants to given forces (7 atoms, 1,575 q-points): 15 s on 16 vCPUs (AMD EPYC).", "Together these used 134 vCPU-hours."]}}